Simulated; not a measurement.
{"formula": "Ca3MgFe2(CO3)6", "space_group": "P-1", "property": "Bader charges", "method": {"name": "r²SCAN+U (U = 2.5 eV on Fe), with Bader's analysis of the density", "program": "our DFT code", "known_error": "In our tests on over 100 crystals, our DFT code's and VASP's mean charges of an element differed by 0.01 e in the median, and by about 0.3 e at most, in perchlorates, where our DFT code's match a calculation with all the electrons."}, "notes": ["A Bader charge is not an oxidation state: in a salt it's usually smaller, and in an alloy it also counts how the atoms share the space.", "Our own script averages the atoms' charges, and gives any maximum of the density on a bond between two like atoms of a non-metal or metalloid to those atoms.", "The remaining notes are on the crystal's structure and ground state.", "In our tests on oxides, the gap in r²SCAN with a U missed measured ones by 0.5 eV on average, and was about as often too wide as too narrow.", "r²SCAN+U can choose the wrong magnetic order, or give one to a crystal that really has none.", "With a U, an order of the d orbitals can distort a crystal far more than it really does."], "values": {"mean_charges_e": {"Ca": 1.67, "Mg": 1.78, "Fe": 1.56, "C": 2.37, "O": -1.34}, "mean_basin_volumes_Å3": {"Ca": 11.9, "Mg": 4.7, "Fe": 9.6, "C": 3.1, "O": 13.8}}, "structure": {"cell": {"a": 4.811, "b": 4.83, "c": 16.095, "alpha": 90.37, "beta": 90.38, "gamma": 119.43}, "sites": [["Ca", "1a", 0, 0, 0], ["Ca", "2i", 0.3283, 0.6633, 0.3364], ["Mg", "1b", 0, 0, 0.5], ["Fe", "2i", 0.3361, 0.6682, 0.832], ["C", "2i", 0.0057, 0.0015, 0.7542], ["C", "2i", 0.3341, 0.6657, 0.09], ["C", "2i", 0.3366, 0.6687, 0.575], ["O", "2i", 0.0298, 0.7467, 0.7545], ["O", "2i", 0.0571, 0.6423, 0.0884], ["O", "2i", 0.0923, 0.3882, 0.5762], ["O", "2i", 0.2592, 0.275, 0.7527], ["O", "2i", 0.2705, 0.0201, 0.2477], ["O", "2i", 0.2988, 0.9143, 0.5762], ["O", "2i", 0.3603, 0.412, 0.09], ["O", "2i", 0.3804, 0.2955, 0.4242], ["O", "2i", 0.4136, 0.0601, 0.9115]], "relaxed_in": "r²SCAN+U (U = 2.5 eV on Fe)", "starting_structure": "a calculated one from the Materials Project"}, "ground_state": {"method": "r²SCAN+U", "program": "our DFT code", "energy_above_hull_meV_per_atom": 1, "magnetic_order": "antiferromagnetic"}, "notes_on_the_results": {"notes": ["The remaining notes are on the crystal's structure and ground state.", "The crystal's relaxation began in space group P-3 with 30 atoms in the primitive cell, and didn't keep that symmetry."]}, "run_times": {"this_property": ["Our DFT code, r²SCAN+U single point with Bader charges (60 atoms, 64 k-points, spin-polarised): 2.4 min on 16 vCPUs (AMD EPYC)."]}}